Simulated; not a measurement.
{"material": "amorphous La₀.₆Al₀.₄O₁.₅ on 4H-SiC", "family": "amorphous insulators on GaN and silicon carbide", "design": {"channel": "4H-SiC", "host": "La", "guest": "Al", "share": 0.4, "nitrogen": 0}, "what": "one cell of amorphous La₀.₆Al₀.₄O₁.₅", "formula": "Al16La24O60", "method": "Quenched from the melt with the learned potential PET-MAD, which also gave the vibrations, and relaxed with its cell in r²SCAN (our DFT code). The gap with vibrations is from one snapshot, so its difference from the gap at rest is noisy. A gap is at Γ. It passes over one filled level for every 20 anions, and up to as many empty ones that are spread over fewer than ten atoms. The optical permittivity is from r²SCAN in VASP.", "check_against_measurements": {"summary": "Barriers for holes were compared with 18 photoemission values from three groups, mostly of simple oxides on GaN. A change of insulator within one group's values was 0.63 eV off, against 1.03 eV for predicting no change, but among the metal oxides alone it was hardly better than predicting no change. Barriers for electrons failed the same check (1.6 eV off, no better than no change), and oxynitrides, the interface's own dipole and the other properties are unchecked.", "properties": {"barrier for holes": {"bar": "missed, with an error in a change of 0.63 eV, where 0.5 was allowed and predicting no change gives 1.03", "least_change_taken_as_resolved": "0.65 eV"}}, "failed": {"barrier for electrons": "an error in a change of 1.63 eV, against a bar of 0.50 and 1.60 for predicting no change"}}, "known_limit": "Against 12 measured cases on GaN and SiC, ten of this method's conduction edges were within about 0.8 eV, as often high as low. MgO's was about 3 eV too low, and that of an oxide of Al and Ti 1.5 eV too high. So a change in the barrier for electrons between insulators was no better than predicting none.", "caveats": ["By our own rule, a cell is partly crystallised if its cations' strongest Bragg peak is over half a perfect crystal's. Glassy ones have 0.15 to 0.4 of it, and some lie between.", "The hybrid's gaps of these glasses can miss those of real films by about 2 eV either way. Silica's is 9.9 eV against a measured 8.9 (Afanas'ev and Stesmans, 2000), and MgO's barriers on GaN are 2.3 eV for holes and 0.1 for electrons, against a measured 1.2 and 2.8 (Supardan and colleagues, 2019)."], "quench_ps": 13.8, "partly_crystallised": false, "density_g_cm3": 5.002, "optical_permittivity_zz": 3.471, "gap_ev": {"r2scan": 3.957, "hse06": 4.967, "dielectric_dependent_pbe0": 6.034, "dielectric_dependent_pbe0_with_vibrations": 5.939}, "cations": {"Al": {"anions_around": 4.125, "median_bond_angstrom": 1.767}, "La": {"anions_around": 6.833, "median_bond_angstrom": 2.504}}, "largest_force_left_ev_angstrom": 0.023, "structure_from_learned_potential": {"lattice_angstrom": [[11.561, 0.0, 0.0], [0.0, 11.561, 0.0], [0.0, 0.0, 11.561]], "sites_fractional": [["La", 0.1235, 0.2363, 0.2213], ["La", 0.286, 0.3404, 0.799], ["O", 0.2499, 0.4538, 0.5763], ["Al", 0.6364, 0.1218, 0.7019], ["Al", 0.7748, 0.4994, 0.928], ["O", 0.0637, 0.0787, 0.3553], ["La", 0.5905, 0.8428, 0.7355], ["Al", 0.2039, 0.9916, 0.1192], ["O", 0.1756, 0.4678, 0.9375], ["O", 0.5562, 0.3881, 0.3096], ["La", 0.3326, 0.7495, 0.1835], ["O", 0.0064, 0.4138, 0.6055], ["La", 0.3853, 0.6314, 0.6096], ["Al", 0.8912, 0.3656, 0.1296], ["O", 0.4626, 0.9219, 0.2454], ["O", 0.2893, 0.9948, 0.4104], ["O", 0.1643, 0.8922, 0.2287], ["La", 0.4479, 0.2881, 0.146], ["O", 0.094, 0.2505, 0.7586], ["O", 0.7449, 0.2028, 0.3587], ["Al", 0.1165, 0.5168, 0.6119], ["La", 0.4273, 0.047, 0.9272], ["La", 0.9326, 0.6972, 0.7835], ["O", 0.3713, 0.6367, 0.3537], ["O", 0.2958, 0.1018, 0.1791], ["O", 0.5194, 0.515, 0.52], ["O", 0.9119, 0.7454, 0.5865], ["O", 0.8676, 0.8198, 0.1684], ["La", 0.9116, 0.4674, 0.4267], ["O", 0.0825, 0.8509, 0.4562], ["La", 0.9362, 0.9692, 0.5711], ["O", 0.8318, 0.5106, 0.785], ["Al", 0.8219, 0.7923, 0.3152], ["O", 0.9139, 0.2172, 0.1523], ["Al", 0.3782, 0.0394, 0.2947], ["La", 0.6473, 0.4724, 0.6732], ["La", 0.6712, 0.8113, 0.0839], ["La", 0.9804, 0.6614, 0.1128], ["O", 0.796, 0.6341, 0.9979], ["Al", 0.1501, 0.9522, 0.3696], ["O", 0.1111, 0.6107, 0.7295], ["O", 0.7409, 0.0047, 0.6974], ["La", 0.7404, 0.1635, 0.0095], ["La", 0.9212, 0.0213, 0.2079], ["Al", 0.7632, 0.2277, 0.5073], ["La", 0.6336, 0.0101, 0.3407], ["O", 0.6487, 0.2689, 0.1431], ["O", 0.1784, 0.6034, 0.1715], ["O", 0.6299, 0.1691, 0.5579], ["O", 0.5418, 0.1963, 0.9663], ["O", 0.5593, 0.6426, 0.7392], ["O", 0.9461, 0.905, 0.7795], ["O", 0.4809, 0.1434, 0.3347], ["O", 0.3152, 0.1971, 0.612], ["O", 0.0578, 0.6792, 0.9378], ["O", 0.805, 0.4216, 0.2471], ["O", 0.8375, 0.3743, 0.9878], ["La", 0.907, 0.3063, 0.7552], ["Al", 0.552, 0.321, 0.8709], ["O", 0.0234, 0.4398, 0.1318], ["O", 0.4891, 0.3498, 0.7305], ["La", 0.4724, 0.5862, 0.927], ["O", 0.278, 0.158, 0.8951], ["O", 0.4474, 0.8258, 0.6047], ["O", 0.0564, 0.3554, 0.37], ["O", 0.6815, 0.2371, 0.7951], ["La", 0.5607, 0.591, 0.3274], ["La", 0.322, 0.9924, 0.6193], ["O", 0.5103, 0.0417, 0.7399], ["O", 0.9183, 0.6803, 0.3513], ["O", 0.8903, 0.1791, 0.5749], ["O", 0.8347, 0.9284, 0.383], ["O", 0.0902, 0.5967, 0.4818], ["O", 0.2947, 0.9113, 0.0325], ["O", 0.4735, 0.8261, 0.902], ["O", 0.5115, 0.6629, 0.1277], ["O", 0.6763, 0.7629, 0.2983], ["O", 0.0806, 0.057, 0.0689], ["Al", 0.0074, 0.7228, 0.4716], ["La", 0.1034, 0.063, 0.8433], ["O", 0.2841, 0.2959, 0.3817], ["O", 0.3249, 0.5638, 0.7883], ["O", 0.7154, 0.0088, 0.161], ["O", 0.2576, 0.3796, 0.1603], ["Al", 0.1877, 0.6048, 0.8691], ["O", 0.1159, 0.0419, 0.6264], ["Al", 0.1671, 0.4746, 0.086], ["Al", 0.3185, 0.8243, 0.9092], ["La", 0.1267, 0.233, 0.5399], ["Al", 0.6914, 0.3199, 0.2754], ["O", 0.43, 0.3859, 0.9585], ["O", 0.6342, 0.4532, 0.8945], ["O", 0.2639, 0.9124, 0.8008], ["O", 0.7266, 0.9258, 0.9198], ["Al", 0.8276, 0.9864, 0.8241], ["O", 0.2849, 0.6895, 0.9629], ["O", 0.8927, 0.1172, 0.8682], ["La", 0.2304, 0.4862, 0.3552], ["La", 0.4476, 0.2917, 0.4963], ["O", 0.7613, 0.379, 0.5291]]}, "structure_after_r2scan": {"lattice_angstrom": [[11.745, -0.179, 0.048], [-0.179, 11.56, 0.06], [0.048, 0.06, 11.557]], "sites_fractional": [["La", 0.124, 0.2333, 0.2251], ["La", 0.2823, 0.3462, 0.8027], ["O", 0.2427, 0.4591, 0.5759], ["Al", 0.6347, 0.1303, 0.7113], ["Al", 0.7764, 0.497, 0.9329], ["O", 0.0633, 0.0721, 0.3487], ["La", 0.585, 0.8482, 0.7334], ["Al", 0.2103, 0.9918, 0.1209], ["O", 0.1732, 0.473, 0.9383], ["O", 0.5607, 0.388, 0.2924], ["La", 0.3415, 0.7539, 0.1829], ["O", 0.0079, 0.4129, 0.6048], ["La", 0.3912, 0.629, 0.6043], ["Al", 0.8973, 0.3632, 0.1294], ["O", 0.4613, 0.9294, 0.2455], ["O", 0.2832, 0.9888, 0.4135], ["O", 0.1676, 0.8883, 0.2271], ["La", 0.4391, 0.2878, 0.1528], ["O", 0.0892, 0.2514, 0.7622], ["O", 0.7468, 0.2128, 0.3721], ["Al", 0.1127, 0.5227, 0.6116], ["La", 0.4215, 0.0565, 0.9257], ["La", 0.9273, 0.7064, 0.7878], ["O", 0.3759, 0.6363, 0.3527], ["O", 0.2992, 0.1028, 0.1864], ["O", 0.5256, 0.5091, 0.5165], ["O", 0.9077, 0.746, 0.5899], ["O", 0.8775, 0.8138, 0.1663], ["La", 0.9138, 0.46, 0.4215], ["O", 0.073, 0.85, 0.4534], ["La", 0.9379, 0.9736, 0.5604], ["O", 0.8298, 0.5112, 0.789], ["Al", 0.8209, 0.7902, 0.3112], ["O", 0.9167, 0.2149, 0.1509], ["Al", 0.3775, 0.0382, 0.3045], ["La", 0.6467, 0.473, 0.6778], ["La", 0.6888, 0.7897, 0.0688], ["La", 0.9909, 0.6621, 0.1143], ["O", 0.8083, 0.6244, 0.0092], ["Al", 0.1472, 0.9481, 0.3662], ["O", 0.1056, 0.6126, 0.7303], ["O", 0.7334, 0.014, 0.7102], ["La", 0.7394, 0.1747, 0.0059], ["La", 0.9279, 0.0134, 0.1888], ["Al", 0.7628, 0.2335, 0.519], ["La", 0.6386, 0.0316, 0.2992], ["O", 0.6378, 0.211, 0.1757], ["O", 0.185, 0.604, 0.1728], ["O", 0.6279, 0.1891, 0.5728], ["O", 0.5379, 0.2071, 0.9768], ["O", 0.5577, 0.6442, 0.7349], ["O", 0.9531, 0.9166, 0.762], ["O", 0.4771, 0.1402, 0.3541], ["O", 0.315, 0.2033, 0.6164], ["O", 0.0607, 0.6875, 0.9358], ["O", 0.8024, 0.4122, 0.2385], ["O", 0.836, 0.3704, 0.9908], ["La", 0.9067, 0.3126, 0.7511], ["Al", 0.5462, 0.3304, 0.8814], ["O", 0.0252, 0.4427, 0.1335], ["O", 0.4862, 0.3583, 0.7419], ["La", 0.4652, 0.5896, 0.9229], ["O", 0.275, 0.164, 0.896], ["O", 0.4334, 0.8266, 0.6097], ["O", 0.0595, 0.3521, 0.3702], ["O", 0.6799, 0.2462, 0.8042], ["La", 0.5616, 0.5892, 0.3198], ["La", 0.3186, 0.9945, 0.6211], ["O", 0.5077, 0.0482, 0.7432], ["O", 0.9088, 0.6768, 0.3566], ["O", 0.887, 0.1797, 0.5823], ["O", 0.8274, 0.9304, 0.3701], ["O", 0.0832, 0.5979, 0.4798], ["O", 0.3, 0.9145, 0.0345], ["O", 0.4722, 0.8346, 0.9005], ["O", 0.5098, 0.6621, 0.1205], ["O", 0.6811, 0.75, 0.2834], ["O", 0.0906, 0.0548, 0.0672], ["Al", 0.9985, 0.7204, 0.4738], ["La", 0.0989, 0.0639, 0.8421], ["O", 0.29, 0.302, 0.3796], ["O", 0.3192, 0.5685, 0.785], ["O", 0.7271, 0.9934, 0.1199], ["O", 0.2546, 0.3793, 0.1597], ["Al", 0.1841, 0.6103, 0.8665], ["O", 0.1172, 0.0467, 0.6199], ["Al", 0.1692, 0.4763, 0.0871], ["Al", 0.3193, 0.8298, 0.909], ["La", 0.1314, 0.2388, 0.5448], ["Al", 0.6895, 0.3118, 0.2742], ["O", 0.4248, 0.3912, 0.9661], ["O", 0.6331, 0.4589, 0.9074], ["O", 0.2616, 0.921, 0.8059], ["O", 0.753, 0.8517, 0.8812], ["Al", 0.8288, 0.9723, 0.8204], ["O", 0.2847, 0.6932, 0.9596], ["O", 0.8839, 0.096, 0.8899], ["La", 0.2302, 0.4895, 0.3565], ["La", 0.4497, 0.2915, 0.4984], ["O", 0.7739, 0.3845, 0.5456]]}, "run_times": ["r²SCAN and HSE06 on the channel's crystal in our DFT code (8 atoms): 8 s on 16 vCPUs (Intel Xeon).", "melt, quench and vibrations of the glass with PET-MAD, 6 runs (100 atoms): 806 to 864 s each on 4 vCPUs (Intel Xeon).", "r²SCAN relaxation of the glass in our DFT code, 6 runs (100 atoms): 93 to 363 s each on 16 vCPUs (AMD EPYC, Intel Xeon).", "levels of the glass in our DFT code, once with HSE06 and twice with dielectric-dependent PBE0, 6 runs (100 atoms): 216 to 385 s each on 16 vCPUs (AMD EPYC).", "melt and quench of the insulator on the channel with PET-MAD, 10 runs (275 atoms): 606 to 1,588 s each on 16 vCPUs (AMD EPYC, Intel Xeon).", "r²SCAN relaxation of the stack in our DFT code, 10 runs (371 atoms): 227 to 747 s each on 16 vCPUs (AMD EPYC, Intel Xeon)."]}